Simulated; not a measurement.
{"formula": "La2NiPt6Ge", "space_group": "C2/m", "property": "electric field gradients and quadrupole couplings", "method": {"name": "r²SCAN", "program": "our DFT code", "known_error": "These runs use's own PAW data, which differ from the ground state's."}, "notes": ["The gradients are for atoms at rest. Vzz is the tensor's principal value of largest size. A coupling is the size of eQVzz/h, for the isotope's tabulated quadrupole moment Q (Stone, IAEA, INDC(NDS)-0833, 2021). A site's number counts its element's sites in the structure's order.", "Spin–orbit coupling is left out, which can move the gradients at and beside Pt. In our tests it moved some heavy elements' by next to nothing, and Bi's in Bi₂Se₃ by over half."], "caution": "Some of these results are doubtful; see the notes after them.", "values": {"sites": {"La": {"Vzz_1e21_V_per_m2": -2.58, "asymmetry": 0.77, "isotope": "139La", "quadrupole_coupling_size_MHz": 12.9, "highest_NQR_line_MHz": 2.58}, "Ni": {"Vzz_1e21_V_per_m2": -2.51, "asymmetry": 0.58, "isotope": "61Ni", "quadrupole_coupling_size_MHz": 9.84, "highest_NQR_line_MHz": 5.19}, "Pt1": {"Vzz_1e21_V_per_m2": -23.0, "asymmetry": 0.08, "Vzz_axis": "at 30° to its shortest bond (to Ge)"}, "Pt2": {"Vzz_1e21_V_per_m2": -30.2, "asymmetry": 0.16, "Vzz_axis": "at 34° to its shortest bond (to Ge)"}, "Ge": {"Vzz_1e21_V_per_m2": -9.7, "asymmetry": 0.07, "isotope": "73Ge", "quadrupole_coupling_size_MHz": 46.0, "highest_NQR_line_MHz": 7.66}}}, "structure": {"cell": {"a": 11.994, "b": 5.427, "c": 8.368, "beta": 132.96}, "sites": [["La", "4i", 0.2615, 0, 0.803], ["Ni", "2a", 0, 0, 0], ["Pt", "4i", 0.2476, 0, 0.386], ["Pt", "8j", -0.002, 0.2457, 0.7451], ["Ge", "2d", 0, 0.5, 0.5]], "relaxed_in": "r²SCAN", "starting_structure": "a calculated one from the Alexandria database"}, "ground_state": {"method": "r²SCAN", "program": "our DFT code", "energy_above_hull_meV_per_atom": 86, "magnetic_order": "none"}, "notes_on_the_results": {"notes": ["By Löwdin's projections in our DFT code, Pt1's d orbitals hold 9.05 electrons, and dxy + dx²−y² − (dxz + dyz)/2 − dz² is +0.18, with z along the axis of Vzz; Pt2's d orbitals hold 9.04 electrons, and dxy + dx²−y² − (dxz + dyz)/2 − dz² is +0.13, with z along the axis of Vzz. These counts move charge from anions to cations, so they compare only between sites with like neighbours, and to about 0.03 electron. A positive imbalance makes Vzz more positive, but uneven p orbitals, which aren't counted, often outweigh it.", "The gradient at Pt1 and Pt2 is what is left of large parts that cancel.", "The gradient at Ni is less sure than the known error says. In our repeats of gradients over 0.3 × 10²¹ V/m² that passed our other checks, our DFT code's and VASP's sizes differed by over a quarter at 17 of 48 sites of Ni, against 4% of the sites of most other elements.", "At La, Ni and Ge, a coarser mesh of k-points may change the gradient by up to a quarter, or by 0.04 × 10²¹ V/m² where it is small.", "We haven't compared a gradient at Pt1 and Pt2 with measurement, so the known error doesn't cover it."]}, "run_times": {"this_property": ["Our DFT code, r²SCAN single point with electric field gradients (10 atoms, 2,304 k-points): 85 s on 16 vCPUs (Intel Xeon).", "Our DFT code, r²SCAN single point with electric field gradients on a coarser k-mesh as a check (10 atoms, 1,008 k-points): 48 s on 16 vCPUs (Intel Xeon).", "Our DFT code, r²SCAN single point (10 atoms, 486 k-points): 38 s on 16 vCPUs (Intel Xeon).", "Together these used 46 vCPU-minutes."]}}